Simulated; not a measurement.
{"fragment": "CH3NHCHCH2", "formula": "C3H7N", "face": "Ru(0001)", "about": "Part of a network of reactions for the thermal atomic layer deposition of Ru on itself. The slab was cut from the crystal at rev-vdW-DF2's lattice (a = 2.711, c = 4.276 Å), and is 6.4 Å thick, with its lowest 50% of atoms held. In rev-vdW-DF2's tests of this slab with Cl, CO and an adatom, a finer k-mesh than the energies' moved an energy of adsorption by up to 0.01 eV (0.5%), a wider cell (where the site was the same) by 0.01 eV (0.6%), and more held layers by 0.07 eV (3.3%), where the percentages are of those energies' mean size.", "method": "Plane-wave PAW DFT. rev-vdW-DF2 made the structures and vibrations, from starts that learned potentials proposed, and r²SCAN+rVV10, optB88-vdW and RPBE are single points on those structures. optB88-vdW is close kin to rev-vdW-DF2, so their agreement shows little, and RPBE has no dispersion, so it binds large fragments too weakly. A star marks what is adsorbed. Each fragment is alone in its cell on a clean face, where a film that grows is crowded and rough. Energies are electronic, with no zero-point energy unless they say so. The slab is Ru64, with its lowest 32 atoms held, in a cell of 1.02 nm² by 22.5 Å, with a dipole correction. Its k-mesh is 2×2 shifted for structures and 3×3 shifted for energies, which are extrapolated from a Gaussian smearing of 0.2 eV. Each energy had a search for lower electronic states. rev-vdW-DF2's also tested for a magnet, and the other methods have spin only where it found one. Free molecules and solids were relaxed in rev-vdW-DF2 too, in cells and meshes of their own, and each method has one cutoff for them and the slab. Atoms count as bonded within 1.22 times the sum of their covalent radii plus 0.1 Å, and hollows of different stacking aren't told apart. Wavenumbers are with the slab held still, so by the reduced mass the stretch of a bond to one of its atoms is too low, by up to about half where that atom is much the lighter.", "search": "The learned potential PET-MAD relaxed 56 starts, which were made by docking it at random sites. It then tried 32 changes to the lowest. Another learned potential relaxed 96 more starts. DFT relaxed 5 of the proposed structures.", "known_errors": ["Against 9 binding energies of H, O and small molecules on Ru, Rh and Ir, derived from measurements, the mean absolute error was 0.33 eV (29% of the mean size) in rev-vdW-DF2, 0.49 (43%) in r²SCAN+rVV10, 0.33 (29%) in optB88-vdW and 0.29 (25%) in RPBE. In rev-vdW-DF2, all of them were too strong. RPBE's error is mostly that of NH₃ and two alkanes, which it binds too weakly or not at all. In rev-vdW-DF2, 7 differences between them of over 0.2 eV (0.61 on average) were 25% off, and 100% had the right sign. So rev-vdW-DF2 missed our pass mark (0.2 eV and 25%, with differences under 50% off and 85% right in sign). Trends between faces are barely tested. No measured case had a halogen, a precursor or a large ligand, or was on Mo or a compound.", "A random 75 early fragments were searched again, about three times as hard and from another seed. In rev-vdW-DF2 that found a state over 0.1 eV lower (3% of a mean formation energy) in 6 of them, by at most 0.8 eV. The larger ones among them had had about 50 to 65 starts on PET-MAD, where later ones have 112."], "adsorption_energy_eV": {"reaction": "CH3NHCHCH2(g) → CH3NHCHCH2*", "rev-vdW-DF2": -2.11, "r²SCAN+rVV10": -2.43, "optB88-vdW": -1.97, "RPBE": -0.72, "range": "1.71 eV, 95% of their mean size (0.46 eV without RPBE)", "signs": "agree"}, "formation_energy_eV": {"reaction": "3 CH4(g) + NH3(g) → CH3NHCHCH2* + 4 H2(g)", "rev-vdW-DF2": 1.5, "r²SCAN+rVV10": 1.63, "optB88-vdW": 1.6, "RPBE": 3.31, "range": "1.81 eV, 90% of their mean size (0.13 eV without RPBE)", "signs": "agree"}, "desorption": {"about": "Whole, by detailed balance with an ideal gas, assuming that every collision sticks with no barrier, on 15 sites a nm². It may react sooner. The adsorbate's atoms vibrate harmonically on a rigid slab, with imaginary modes and those under 50 cm⁻¹ raised to that, which understates the entropy of what is loosely bound.", "°C": [200, 300, 400], "rev-vdW-DF2_zero_point_change_on_adsorbing_eV": 0.01, "free_energy_of_adsorption_at_10_Pa_eV": {"rev-vdW-DF2": [-0.71, -0.41, -0.12], "r²SCAN+rVV10": [-1.03, -0.74, -0.45], "optB88-vdW": [-0.58, -0.28, 0.01], "RPBE": [0.68, 0.97, 1.26]}, "log10_rate_constant_per_s": {"rev-vdW-DF2": [-3.5, 0.3, 3.0], "r²SCAN+rVV10": [-6.9, -2.5, 0.6], "optB88-vdW": [-2.1, 1.5, 4.0], "RPBE": [11.3, 12.6, 13.4], "range": [18.2, 15.1, 12.8], "range_without_RPBE": [4.8, 4.0, 3.4]}}, "in_rev-vdW-DF2": {"bonded": "C to 2 Ru; H to 1 Ru; C to 1 Ru; N to 1 Ru", "bonds_to_the_slab_Å": {"C1–Ru(s)": [2.22, 2.33], "H2–Ru(s)": [1.96], "C4–Ru(s)": [2.15], "N6–Ru(s)": [2.19]}, "own_bonds_Å": {"C1–H2": 1.15, "C1–C4": 1.45, "C4–N6": 1.46, "N6–C8": 1.48}, "bader_charge_e": -0.22, "bader_charges_e": {"C1": -0.26, "C4": 0.17, "N6": -0.97, "C8": 0.3}, "work_function_eV": {"clean": 5.3, "with_it": 4.1}, "d_band_centre_of_the_bonded_atoms_when_clean_eV": -1.46, "largest_move_of_a_slab_atom_Å": 0.12, "wavenumbers_cm-1": "91 114 176 213 240 336 346 374 489 518 685 778 844 918 1023 1040 1056 1100 1126 1165 1301 1350 1381 1399 1427 1437 2376 2913 2960 2980 3025 3031 3289", "poses_and_their_eV_above_it_on_the_structures_mesh": [["C to 2 Ru; H to 1 Ru; C to 1 Ru; N to 1 Ru", 0.0], ["C to 1 Ru (×2); N to 1 Ru", 0.03]], "structure_Å": "C1 0.00 0.00 1.83; H2 0.33 -1.10 1.95; H3 0.73 0.63 2.35; C4 -1.41 0.21 2.12; H5 -1.71 0.98 2.84; N6 -2.23 -1.00 2.18; H7 -1.66 -1.80 2.51; C8 -3.42 -0.87 3.03; H9 -3.14 -0.66 4.08; H10 -4.01 -1.80 2.98; H11 -4.05 -0.04 2.65; Ru(s) 0.33 -1.43 0.02; Ru(s) -1.10 0.90 0.11; Ru(s) -2.46 -1.42 0.04"}, "run_times": ["a search for a fragment's poses with the learned potential PET-MAD (75 atoms): 182 s on 16 vCPUs (AMD EPYC).", "relaxations with a learned potential, and not DFT (75 atoms): 16 s on one shared H100.", "rev-vdW-DF2 relaxation of a slab, 6 runs (64 to 75 atoms): 29 to 109 s each on 16 vCPUs (AMD EPYC).", "rev-vdW-DF2 single point on a slab, with a search for lower electronic states, 3 runs (64 to 75 atoms): 16 to 310 s each on 16 vCPUs (AMD EPYC).", "r²SCAN+rVV10 single point on a slab, with a search for lower electronic states, 2 runs (64 to 75 atoms): 119 to 130 s each on 16 vCPUs (AMD EPYC).", "optB88-vdW single point on a slab, with a search for lower electronic states, 2 runs (64 to 75 atoms): 32 to 45 s each on 16 vCPUs (AMD EPYC).", "RPBE single point on a slab, with a search for lower electronic states, 2 runs (64 to 75 atoms): 24 to 37 s each on 16 vCPUs (AMD EPYC).", "rev-vdW-DF2 force constants of an adsorbate by finite differences in the DFT code, 2 runs (75 atoms): 398 to 418 s each on 16 vCPUs (AMD EPYC)."]}